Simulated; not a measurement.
{"material": "amorphous SiO₂/largely crystalline HfO₂ with an oxide layer of 75% Ce and 25% Nb", "family": "dipole layers between amorphous silica and largely crystalline hafnia", "design": {"dopant": "Nb", "codopant": "Ce", "share": 75}, "added_cations_1e14_per_cm2": {"Ce": 5.44, "Nb": 1.81}, "method": "Learned potentials made this structure. NEP89 quenched the two films, and PET-MAD relaxed them, and then, with every mass set to 25 u, melted the middle of the stack at 5000 K, held it at 3200 K for 4.5 ps, cooled it to 1400 K in 9 ps and then to 100 K, and relaxed it. r²SCAN at 500 eV (PAW, Γ point, dipole correction) then relaxed it for up to 12 steps, towards 0.12 eV/Å. Atoms tagged 0 stayed where the potentials put them, and those tagged 2 moved as one body. The undoped stacks' and crystalline oxides' values were calculated beforehand in the DFT code, with the same PAW files. A threshold shift is the vacuum step of a blank, which is the same stack with a layer of HfO₂, less this stack's.", "check_against_measurements": "This method missed its check: for six elements, differences between mean shifts were 0.32 V off, where 0.25 was allowed and predicting no change gives 0.44. That supports a large change's direction, and not its size. The other quantities are unchecked. No measured shift was compared for Ce. No measured shift was compared for Nb.", "limits": "There is no silicon channel, gate metal or fixed charge, and the layer was put at the interface by hand. The potentials have no explicit long-range electrostatics. PET-MAD's energies favour large dipoles more than r²SCAN's do, so it probably exaggerates differences between layers. The slab's free faces can set its gap. The melt's height is fixed by an assumed volume for each oxide, which the added thickness mostly repeats.", "note": "This is one small glass. Its step scatters from glass to glass by 0.6 to 1.2 V, depending on the layer, so only the mean of many is a prediction. A state's shares are as the DFT code divides it among the atoms, and another division would give other shares.", "zero_of_the_shifts": "The blank only adds HfO₂ to HfO₂, which should shift nothing, yet its vacuum step lies 0.26 ± 0.05 V from that of the stack with no layer, for an unknown cause. So the zero of these shifts is unsure by about that much, and those from the blank were mostly more negative than the measured ones.", "threshold_shift_of_all_cells_V": {"mean": -0.548, "standard_error": 0.058, "cells": 121, "mean_from_the_stack_with_no_layer": -0.285}, "r2SCAN": {"vacuum_step_hafnia_less_silica_eV": -1.79, "slab_gap_eV": 1.367, "highest_filled_state_shares": {"Si": 0.02, "O": 0.87, "Hf": 0.0, "Ce": 0.1, "Nb": 0.0}, "lowest_empty_state_shares": {"Si": 0.0, "O": 0.04, "Hf": 0.0, "Ce": 0.96, "Nb": 0.0}, "threshold_shift_V": 0.25, "largest_force_left_eV_per_angstrom": 0.353, "dopants": {"Ce": {"effective_coordination_number": 5.44, "oxygen_bond_angstrom": 2.258, "share_of_its_oxygens_on_Si": 0.39, "share_of_its_oxygens_on_Hf": 0.54}, "Nb": {"effective_coordination_number": 5.06, "oxygen_bond_angstrom": 1.954, "share_of_its_oxygens_on_Si": 0.22, "share_of_its_oxygens_on_Hf": 0.44}}, "Si_O_Si_bridges": 39, "oxygens_on_one_Si": 18, "O_O_bonds": 0}, "structure_from_the_learned_potentials": {"cell_angstrom": [10.5, 10.5, 30.0], "elements": "Si O Si O O O O Si Si Si O Si Si O O O O O Si O O O Si Si O O Si O O Si Si O Si O O O O O Si O O Si O O O O O Si Si O O O O Si Si O O O O O O Si Si O O O O Si O Si O O O Hf Hf O Hf Hf O Hf Hf O O O O O O O O O Hf Hf Hf O O O O O O O Hf Hf Hf Hf O O O O Hf O O O Hf O O Hf O O O O O Hf O O O O O Hf O O O O Hf O Hf Hf Hf Hf O O O O O Hf O Ce Ce O O Ce O O O O O Nb O O O O O Ce O Nb O O Ce O Ce", "tags": "1111100100001101100111010101011000010011100001010010110000011100101110112221112112112111112221111212111212121111121222121121221211121111121112211111111111111111111111111", "positions_angstrom": [[6.304, 6.968, 9.744], [5.14, 4.388, 18.708], [0.248, 0.894, 16.229], [4.306, 2.204, 10.078], [7.171, 0.326, 9.955], [4.228, 0.771, 6.211], [3.615, 0.023, 8.565], [0.103, 6.576, 10.396], [8.544, 1.323, 6.327], [1.654, 8.799, 6.831], [7.317, 7.693, 6.308], [6.32, 3.353, 6.363], [2.004, 7.735, 12.59], [6.769, 6.391, 11.205], [10.498, 6.438, 8.752], [6.421, 8.549, 9.776], [9.17, 7.12, 10.778], [3.289, 8.769, 6.662], [4.272, 9.977, 7.18], [10.48, 1.83, 12.444], [1.071, 7.58, 13.921], [10.127, 7.076, 16.259], [1.027, 1.058, 6.042], [5.601, 2.946, 9.386], [3.034, 5.487, 8.228], [6.848, 2.879, 10.406], [7.544, 6.204, 6.95], [8.04, 1.077, 12.298], [8.376, 9.32, 8.191], [3.075, 1.797, 11.101], [8.008, 7.216, 11.899], [3.107, 3.1, 7.337], [0.102, 6.146, 7.172], [7.594, 2.522, 5.778], [7.888, 10.376, 5.911], [8.519, 6.808, 13.346], [9.104, 5.886, 6.643], [1.35, 9.315, 8.373], [1.679, 4.256, 10.688], [9.674, 0.279, 10.271], [1.264, 7.449, 11.135], [2.081, 4.222, 7.872], [1.308, 1.248, 7.648], [0.946, 4.78, 6.865], [2.177, 1.953, 5.264], [0.364, 5.086, 11.09], [8.712, 1.345, 7.971], [6.642, 9.636, 10.942], [7.343, 9.203, 6.911], [6.665, 4.953, 6.37], [2.177, 3.082, 11.643], [1.139, 9.95, 5.784], [5.455, 0.219, 15.391], [3.973, 5.526, 9.51], [8.544, 0.18, 9.095], [5.803, 9.532, 7.303], [6.145, 2.661, 7.841], [0.892, 7.412, 6.522], [7.179, 6.339, 8.529], [3.563, 1.321, 12.544], [1.418, 3.658, 9.219], [9.573, 0.579, 11.912], [2.012, 0.276, 8.759], [4.918, 3.121, 5.526], [3.008, 5.211, 10.762], [10.025, 1.533, 5.682], [2.008, 0.88, 10.257], [7.256, 6.676, 18.85], [5.18, 4.497, 9.348], [3.613, 2.255, 6.037], [4.689, 6.925, 9.603], [2.607, 9.22, 12.51], [1.962, 9.65, 22.887], [8.968, 7.979, 24.018], [0.229, 5.542, 22.409], [0.296, 6.277, 20.501], [8.975, 2.621, 21.716], [0.686, 4.78, 19.144], [8.978, 4.553, 22.915], [3.884, 5.979, 18.26], [5.145, 8.367, 20.504], [7.219, 6.734, 24.145], [7.9, 9.424, 15.139], [9.105, 10.277, 19.663], [5.467, 1.587, 23.592], [1.931, 4.179, 14.43], [7.102, 9.088, 20.75], [3.684, 6.421, 20.392], [2.604, 4.134, 18.571], [2.034, 1.85, 19.902], [3.71, 0.251, 23.424], [7.211, 0.251, 23.436], [5.466, 7.987, 24.011], [4.358, 3.236, 15.387], [7.217, 1.173, 21.676], [3.15, 9.436, 15.613], [5.227, 10.115, 19.358], [3.721, 9.173, 24.728], [6.947, 2.301, 14.39], [8.969, 1.583, 23.608], [0.619, 0.305, 19.536], [2.441, 3.561, 16.362], [3.859, 2.661, 19.192], [3.729, 5.546, 22.408], [3.729, 3.718, 21.22], [1.968, 1.587, 23.59], [7.255, 5.789, 20.252], [1.958, 7.08, 22.211], [7.207, 3.826, 19.054], [3.8, 1.339, 21.709], [6.989, 0.3, 17.615], [8.424, 2.272, 19.727], [2.003, 2.591, 21.83], [5.479, 4.559, 22.905], [0.42, 9.032, 20.84], [0.208, 0.249, 23.435], [5.46, 7.079, 22.205], [3.719, 6.732, 24.148], [5.42, 10.07, 11.855], [0.214, 9.169, 24.736], [9.258, 4.561, 18.711], [7.164, 0.474, 19.616], [7.208, 9.172, 24.736], [0.618, 4.424, 17.038], [1.978, 4.557, 22.906], [0.219, 6.728, 24.154], [7.217, 3.687, 21.408], [7.234, 5.543, 22.407], [0.289, 3.745, 21.083], [5.793, 2.219, 19.803], [8.573, 7.594, 18.863], [5.468, 9.652, 22.876], [7.445, 0.688, 15.735], [3.369, 9.01, 20.822], [9.304, 5.355, 16.74], [9.028, 8.453, 20.583], [5.476, 2.653, 21.909], [1.965, 7.982, 24.016], [3.573, 1.817, 17.464], [9.375, 1.41, 15.477], [0.18, 1.234, 21.6], [8.972, 7.076, 22.21], [8.962, 9.646, 22.89], [1.924, 7.818, 20.182], [3.709, 7.989, 17.686], [4.511, 10.112, 17.258], [3.907, 4.911, 13.672], [5.771, 7.322, 18.82], [7.353, 5.646, 17.602], [9.56, 8.469, 14.341], [5.934, 5.312, 14.908], [1.747, 6.53, 18.504], [0.199, 1.155, 17.816], [5.444, 3.729, 12.714], [0.423, 9.809, 15.901], [6.181, 3.639, 15.508], [10.051, 9.796, 12.748], [1.59, 9.308, 18.605], [3.299, 6.771, 12.931], [7.643, 8.817, 11.96], [8.902, 4.274, 15.2], [1.745, 8.037, 16.545], [8.505, 3.864, 12.56], [7.116, 2.814, 12.294], [1.316, 1.954, 15.576], [6.981, 3.053, 17.138], [10.338, 3.199, 13.996], [3.31, 5.485, 16.387], [4.149, 10.111, 13.563]]}, "structure_after_r2SCAN": {"cell_angstrom": [10.5, 10.5, 30.0], "elements": "Si O Si O O O O Si Si Si O Si Si O O O O O Si O O O Si Si O O Si O O Si Si O Si O O O O O Si O O Si O O O O O Si Si O O O O Si Si O O O O O O Si Si O O O O Si O Si O O O Hf Hf O Hf Hf O Hf Hf O O O O O O O O O Hf Hf Hf O O O O O O O Hf Hf Hf Hf O O O O Hf O O O Hf O O Hf O O O O O Hf O O O O O Hf O O O O Hf O Hf Hf Hf Hf O O O O O Hf O Ce Ce O O Ce O O O O O Nb O O O O O Ce O Nb O O Ce O Ce", "tags": "1111100100001101100111010101011000010011100001010010110000011100101110112221112112112111112221111212111212121111121222121121221211121111121112211111111111111111111111111", "positions_angstrom": [[6.268, 6.964, 9.698], [4.892, 4.256, 18.407], [0.075, 0.904, 15.978], [4.231, 2.259, 9.964], [7.185, 0.318, 9.981], [4.228, 0.771, 6.211], [3.615, 0.023, 8.565], [0.082, 6.56, 10.386], [8.544, 1.323, 6.327], [1.654, 8.799, 6.831], [7.317, 7.693, 6.308], [6.32, 3.353, 6.363], [1.847, 7.921, 12.529], [6.673, 6.381, 11.172], [10.498, 6.438, 8.752], [6.489, 8.525, 9.697], [9.129, 7.012, 10.81], [3.289, 8.769, 6.662], [4.272, 9.977, 7.18], [10.504, 1.891, 12.387], [0.923, 7.552, 13.816], [9.907, 7.117, 16.026], [1.027, 1.058, 6.042], [5.546, 2.989, 9.34], [3.034, 5.487, 8.228], [6.722, 2.894, 10.441], [7.544, 6.204, 6.95], [8.073, 1.162, 12.264], [8.376, 9.32, 8.191], [3.095, 1.798, 11.062], [7.929, 7.147, 11.877], [3.107, 3.1, 7.337], [0.102, 6.146, 7.172], [7.594, 2.522, 5.778], [7.888, 10.376, 5.911], [8.341, 6.764, 13.357], [9.104, 5.886, 6.643], [1.35, 9.315, 8.373], [1.718, 4.264, 10.716], [9.699, 0.334, 10.227], [1.211, 7.514, 11.066], [2.081, 4.222, 7.872], [1.308, 1.248, 7.648], [0.946, 4.78, 6.865], [2.177, 1.953, 5.264], [0.408, 5.101, 11.12], [8.712, 1.345, 7.971], [6.641, 9.579, 10.887], [7.343, 9.203, 6.911], [6.665, 4.953, 6.37], [2.211, 3.067, 11.632], [1.139, 9.95, 5.784], [5.262, 0.22, 15.186], [3.956, 5.571, 9.512], [8.544, 0.18, 9.095], [5.803, 9.532, 7.303], [6.145, 2.661, 7.841], [0.892, 7.412, 6.522], [7.179, 6.339, 8.529], [3.749, 1.32, 12.434], [1.439, 3.692, 9.24], [9.59, 0.645, 11.85], [2.012, 0.276, 8.759], [4.918, 3.121, 5.526], [3.033, 5.256, 10.807], [10.025, 1.533, 5.682], [2.004, 0.879, 10.256], [6.983, 6.474, 18.505], [5.178, 4.557, 9.337], [3.613, 2.255, 6.037], [4.653, 6.985, 9.563], [2.243, 9.486, 12.501], [1.694, 9.503, 22.558], [8.7, 7.832, 23.688], [-0.039, 5.395, 22.08], [-0.001, 6.135, 20.167], [8.704, 2.49, 21.412], [0.436, 4.617, 18.828], [8.709, 4.405, 22.586], [3.651, 5.889, 18.014], [4.859, 8.182, 20.141], [6.95, 6.586, 23.816], [7.732, 9.569, 15.039], [8.837, 10.062, 19.313], [5.198, 1.439, 23.263], [1.811, 4.21, 14.187], [6.873, 8.834, 20.404], [3.431, 6.249, 20.095], [2.381, 4.014, 18.151], [1.764, 1.763, 19.574], [3.441, 0.104, 23.095], [6.942, 0.103, 23.107], [5.197, 7.84, 23.682], [4.317, 3.526, 15.312], [6.943, 1.037, 21.364], [3.125, 9.148, 15.489], [4.975, 9.994, 19.161], [3.452, 9.026, 24.398], [6.753, 2.293, 14.213], [8.7, 1.435, 23.279], [0.296, 0.204, 19.25], [2.345, 3.52, 16.042], [3.608, 2.539, 18.889], [3.46, 5.398, 22.079], [3.462, 3.585, 20.884], [1.699, 1.439, 23.261], [6.99, 5.657, 19.926], [1.689, 6.933, 21.882], [6.939, 3.604, 18.674], [3.526, 1.217, 21.385], [6.685, 0.194, 17.417], [8.186, 2.104, 19.426], [1.743, 2.458, 21.516], [5.211, 4.412, 22.576], [0.152, 8.881, 20.553], [-0.061, 0.101, 23.106], [5.191, 6.932, 21.876], [3.45, 6.584, 23.819], [5.332, 9.869, 11.714], [-0.054, 9.021, 24.407], [9.03, 4.422, 18.383], [6.921, 0.28, 19.384], [6.94, 9.024, 24.407], [0.346, 4.371, 16.593], [1.71, 4.409, 22.577], [-0.049, 6.581, 23.825], [6.953, 3.544, 21.086], [6.965, 5.396, 22.078], [0.026, 3.612, 20.754], [5.537, 2.077, 19.486], [8.328, 7.353, 18.434], [5.199, 9.504, 22.546], [7.211, 0.842, 15.61], [3.125, 8.861, 20.604], [9.088, 5.393, 16.513], [8.806, 8.204, 20.195], [5.215, 2.518, 21.593], [1.696, 7.835, 23.687], [3.408, 1.64, 17.182], [9.23, 1.494, 15.235], [-0.09, 1.096, 21.276], [8.703, 6.928, 21.88], [8.694, 9.499, 22.561], [1.696, 7.732, 19.839], [3.337, 7.956, 17.898], [4.354, 10.022, 17.051], [3.828, 5.302, 13.733], [5.526, 7.155, 18.412], [7.067, 5.409, 17.274], [9.329, 8.568, 14.192], [5.617, 5.734, 14.911], [1.455, 6.352, 18.216], [-0.048, 1.145, 17.562], [5.727, 4.069, 13.028], [0.306, 9.835, 15.648], [6.246, 3.971, 15.174], [10.039, 9.844, 12.649], [1.191, 9.197, 18.304], [3.314, 7.202, 12.882], [7.641, 8.78, 11.933], [8.32, 4.389, 15.042], [1.508, 7.92, 16.33], [8.586, 3.872, 12.415], [7.126, 2.873, 12.278], [1.202, 1.942, 15.362], [6.762, 2.838, 16.771], [10.269, 3.282, 13.879], [3.005, 5.68, 16.083], [4.064, 9.961, 13.406]]}, "run_times": ["melt and quench of 2 cells with the learned potential PET-MAD, 64 runs (169 atoms): 2,095 to 5,695 s each on 4 vCPUs (AMD EPYC, Intel Xeon).", "r²SCAN relaxation, 127 runs (169 atoms): 546 to 6,864 s each on 16 vCPUs (AMD EPYC, Intel Xeon).", "HSE06 single point, 4 runs (169 atoms): 672 to 1,962 s each on 16 vCPUs (AMD EPYC, Intel Xeon).", "r²SCAN relaxation, with no result as it passed its time limit: 21,604 s on 16 vCPUs (Intel Xeon)."]}